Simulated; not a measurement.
{"formula": "Fe2WGa", "space_group": "Fm-3m", "property": "Bader charges", "method": {"name": "r²SCAN, with Bader's analysis of the density", "program": "our DFT code", "known_error": "In our tests on over 100 crystals, our DFT code's and VASP's mean charges of an element differed by 0.01 e in the median, and by about 0.3 e at most, in perchlorates, where our DFT code's match a calculation with all the electrons."}, "notes": ["A Bader charge is not an oxidation state: in a salt it's usually smaller, and in an alloy it also counts how the atoms share the space.", "Our own script averages the atoms' charges, and gives any maximum of the density on a bond between two like atoms of a non-metal or metalloid to those atoms.", "Electrons between the atoms, as in an electride, count as an atom's unless the density has a maximum there.", "The values leave out spin–orbit coupling.", "The remaining notes are on the crystal's structure and ground state.", "r²SCAN puts the magnetic metals Cr, Fe and Co too low in energy beside many of their compounds, so one that has been made can seem unstable, most of all where that element is among its competing phases.", "r²SCAN can give a metal moments that are too large, or that the real one lacks, and can choose the wrong order."], "caution": "The crystal's structure or ground state is in some doubt; see the notes after the results.", "values": {"mean_charges_e": {"Fe": -0.14, "W": 0.23, "Ga": 0.05}, "mean_basin_volumes_Å3": {"Fe": 11.6, "W": 15.7, "Ga": 12.4}}, "structure": {"cell": {"a": 5.903}, "sites": [["Fe", "8c", 0.25, 0.25, 0.25], ["W", "4a", 0, 0, 0], ["Ga", "4b", 0.5, 0.5, 0.5]], "relaxed_in": "r²SCAN", "starting_structure": "a calculated one from the Alexandria database"}, "ground_state": {"method": "r²SCAN", "program": "our DFT code", "energy_above_hull_meV_per_atom": 121, "magnetic_order": "antiferromagnetic"}, "notes_on_the_results": {"notes": ["The remaining notes are on the crystal's structure and ground state.", "In its magnetic order, a distortion strains the crystal by up to 2.1%, which is averaged out in the structure that is given."]}, "run_times": {"this_property": ["Our DFT code, r²SCAN single point with Bader charges (8 atoms, 864 k-points, spin-polarised): 3.3 min on 4 vCPUs (Intel Xeon)."]}}